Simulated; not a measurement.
{"formula": "Rb3Zn2F9", "space_group": "R-3c", "property": "Bader charges", "method": {"name": "r²SCAN, with Bader's analysis of the density", "program": "our DFT code", "known_error": "In our tests on over 100 crystals, our DFT code's and VASP's mean charges of an element differed by 0.01 e in the median, and by about 0.3 e at most, in perchlorates, where our DFT code's match a calculation with all the electrons."}, "notes": ["A Bader charge is not an oxidation state: in a salt it's usually smaller, and in an alloy it also counts how the atoms share the space.", "Our own script averages the atoms' charges, and gives any maximum of the density on a bond between two like atoms of a non-metal or metalloid to those atoms.", "Electrons between the atoms, as in an electride, count as an atom's unless the density has a maximum there.", "The remaining notes are on the crystal's structure and ground state.", "Without a U, r²SCAN can turn an insulating oxide or halide with moments into a metal.", "r²SCAN can give a metal moments that are too large, or that the real one lacks, and can choose the wrong order."], "caution": "The crystal's structure or ground state is in some doubt; see the notes after the results.", "structure": {"cell": {"a": 10.284, "c": 14.43}, "sites": [["Rb", "18e", 0.3416, 0, 0.25], ["Zn", "12c", 0, 0, 0.1525], ["F", "18e", 0.8576, 0, 0.25], ["F", "36f", 0.0012, 0.1627, 0.4078]], "relaxed_in": "r²SCAN", "starting_structure": "a calculated one from the Alexandria database"}, "values": {"mean_charges_e": {"Rb": 0.92, "Zn": 1.67, "F": -0.68}, "mean_basin_volumes_Å3": {"Rb": 24.1, "Zn": 7.6, "F": 14.8}}, "ground_state": {"method": "r²SCAN", "program": "our DFT code", "energy_above_hull_meV_per_atom": 42, "magnetic_order": "ferromagnetic"}, "notes_on_the_results": {"notes": ["The remaining notes are on the crystal's structure and ground state.", "The Zn ions lie on a symmetry axis and, by a rough count from the net moment, may have their d level partly filled. Uniform strains that split it led to no clearly lower state, but no run started from a Jahn–Teller distortion that alternates from ion to ion. So r²SCAN could have missed a gap that needs such a distortion, or an order of the orbitals or charges.", "The ground state's Fermi level lies about 0.1 eV below a gap of about 6.7 eV, with 4 holes between them for every 28 atoms."]}, "run_times": {"this_property": ["Our DFT code, r²SCAN single point with Bader charges (28 atoms, 200 k-points, spin-polarised): 57 s on 16 vCPUs (Intel Xeon)."]}}